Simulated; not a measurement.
{"formula": "Ba2Sr3In4", "space_group": "P-3m1", "property": "relaxed structure and formation energy", "method": {"name": "r²SCAN", "program": "dft", "known_error": "On alloys and other crystals with few anions or none in our tests, it missed measured formation enthalpies by 0.05 eV per atom and volumes by 1.5% on average. Its competing phases and elements may have used any of our builds. Put on one zero, their energies agreed within 0.13 meV per atom in nine of ten, but about one magnetic run in fifty ended in another state."}, "notes": ["A learned potential took the relaxation's first steps, and DFT finished it. No distortion of lower symmetry was looked for, except any that an order of spins or orbitals brings, so the crystal may be unstable against one.", "The hull is built from a list of measured and predicted phases of these elements, in the same method. Most of those were relaxed by a learned potential and then loosely by DFT, which in a few left the potential's cell as it was.", "The states at the Fermi level are averaged over about 0.1 eV.", "A label such as Sr1 counts that element's sites, in the structure's order.", "The formation energy is relative to bcc Ba, fcc Sr (ferromagnetic in r²SCAN, unlike the real metal; the moments lower that metal by about 8 meV per Sr atom) and tetragonal In.", "Our list of phases has no other structure of this formula, so none was compared."], "structure": {"cell": {"a": 5.869, "c": 11.518}, "sites": [["Ba", "2d", "1/3", "2/3", 0.2118], ["Sr", "1a", 0, 0, 0], ["Sr", "2d", "1/3", "2/3", 0.5961], ["In", "2c", 0, 0, 0.3718], ["In", "2d", "1/3", "2/3", 0.9097]], "relaxed_in": "r²SCAN", "before_relaxation": {"source": "a calculated one from the Alexandria database", "space_group": "P-3m1", "cell": {"a": 5.908, "c": 11.405}, "sites": [["Ba", "2d", "1/3", "2/3", 0.2122], ["Sr", "1a", 0, 0, 0], ["Sr", "2d", "1/3", "2/3", 0.5938], ["In", "2c", 0, 0, 0.367], ["In", "2d", "1/3", "2/3", 0.9061]]}}, "values": {"formation_energy_eV_per_atom": -0.462, "energy_above_hull_meV_per_atom": 64, "cohesive_energy_eV_per_atom": 2.58, "band_gap_eV": 0.0, "states_at_fermi_level_per_eV_per_atom": 0.61, "unenhanced_sommerfeld_coefficient_mJ_per_K2_per_mol_of_atoms": 1.44, "density_g_per_cm3": 4.82, "volume_Å3_per_atom": 38.18, "magnetic_order": "none", "dimensions_of_bonding": 3, "is_polar": false, "nearest_neighbours_Å": {"In–In": 2.95, "Sr–In": 3.41, "Ba–In": 3.48}, "neighbours": {"Ba": "7 In (1 at 3.48, 3 at 3.67 and 3 at 3.86 Å) and 7 Sr (3 at 4.05, 3 at 4.18 and 1 at 4.43 Å)", "Sr1": "6 In at 3.54 Å and 6 Ba at 4.18 Å", "Sr2": "4 In (3 at 3.41 and 1 at 3.61 Å), 4 Ba (3 at 4.05 and 1 at 4.43 Å) and 3 Sr at 4.05 Å [3 more In at 4.26 Å]", "In1": "1 In at 2.95 Å, 3 Sr at 3.41 Å and 3 Ba at 3.86 Å", "In2": "4 Ba (1 at 3.48 and 3 at 3.67 Å) and 4 Sr (3 at 3.54 and 1 at 3.61 Å)"}, "lowest_mixture_of_other_formulas": [{"formula": "Sr3In2", "space_group": "C2/c", "share_of_atoms": 0.556, "formation_energy_eV_per_atom": -0.484, "structure_is_by_analogy": true}, {"formula": "BaIn", "space_group": "Cmcm", "share_of_atoms": 0.444, "formation_energy_eV_per_atom": -0.579, "structure_is_from": "the Materials Project"}], "energy_above_that_mixture_meV_per_atom": 64}, "notes_on_the_results": {"notes": ["No moments survive from a start with parallel spins."]}, "run_times": {"relaxation_and_ground_state": ["The learned potential PET-MAD, first guess at the structure, which DFT may not use (9 atoms): 10 s on 4 vCPUs (Intel Xeon).", "r²SCAN single point, 3 runs (9 atoms): from 8 s (108 k-points, light settings) to 20 s (36 k-points, spin-polarised) on 4 vCPUs (AMD EPYC), summing to 47 s.", "r²SCAN relaxation, 2 runs (9 atoms): 9 s (375 k-points, 2 steps) and 14 s (196 k-points, 7 steps) on 16 vCPUs (AMD EPYC).", "r²SCAN single point with band energies (9 atoms, 196 k-points, bands at 110 k-points): 10 s on 16 vCPUs (AMD EPYC).", "Together these used 13 vCPU-minutes."]}}